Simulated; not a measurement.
{"formula": "MgGeO3", "space_group": "R-3", "property": "point defect", "of": {"defect": "O vacancy"}, "method": {"name": "r²SCAN supercell at one k-point, searched from several starting structures in PBEsol, corrected for its size, and set against HSE06's band edges", "program": "VASP 6.6.1, with our DFT code for the band edges and the permittivity, and pydefect 0.10.1 for the correction", "known_error": "Seven anion vacancies' levels were 0.6 eV from measured ones on average; formation energies were 0.5 eV off for Schottky and Frenkel pairs, nearly all in halides, and a like calculation of neutral oxygen vacancies was 0.8 eV off."}, "notes": ["Charges from +2 to −2 were calculated, in a supercell of 80 atoms whose images lie 9.9 Å apart. There, at one mean-value k-point, away from Γ, VASP relaxed eleven defect structures with PBEsol, and then, with r²SCAN, the best at each charge that the defect held. A relaxation stops, often at its first step in the second functional, once it is predicted to gain under 4 meV more in the first or 8 meV in the second, and that gain is counted. One that runs out of steps may have up to 50 meV left. The size correction (after Kumagai and Oba) uses a static permittivity of 10.2.", "The remaining notes are on the crystal's structure and ground state.", "The measured crystal that matches it was made under high pressure, and may be only metastable at normal pressure.", "A real form can lie above another if it is made at high pressure or temperature. DFT can also misrank two forms, as r²SCAN puts rutile above anatase, and hcp Co above bcc.", "The gap in r²SCAN is typically 20 to 30% too narrow, by our tests."], "caution": "The crystal's structure or ground state is in some doubt; see the notes after the results.", "values": {"host_band_gap_eV": 5.94, "stable_charges": [2, 1, 0, -1], "transition_levels": [{"charges": "+2/+1", "above_valence_band_eV": 3.13, "below_conduction_band_eV": 2.8}, {"charges": "+1/0", "above_valence_band_eV": 3.29, "below_conduction_band_eV": 2.65}, {"charges": "0/-1", "above_valence_band_eV": 5.71, "below_conduction_band_eV": 0.23}], "formation_energy_with_fermi_level_at_valence_band_top_eV": {"+2": -3.77, "+1": -0.64, "0": 2.65, "-1": 8.36, "-2": 14.3}, "formation_energy_with_fermi_level_in_mid_gap_eV": 2.16, "growth_for_these_energies": {"favours_the_defect": "most", "chemical_potentials_from_elements_at_0_K_eV": {"O": -2.73}, "in_equilibrium_with": ["elemental Ge", "solid GeO₂ from the Materials Project"]}, "opposite_growth": {"chemical_potentials_from_elements_at_0_K_eV": {"O": -1.1}, "in_equilibrium_with": ["O₂ gas at 1000 K and 1 bar"], "adds_to_formation_energy_eV": 1.63}, "unpaired_electrons": {"+2": 0, "+1": 1, "0": 0, "-1": 1}, "capture_of_a_carrier": {"charge_before": 1, "captures": "hole", "zero_phonon_line_eV": 3.14, "relaxation_energy_eV": 1.57, "mean_phonon_energy_meV": 52, "huang_rhys_factor": 30.5, "classical_barrier_to_nonradiative_capture_eV": 0.39, "emission_peak_if_radiative_eV": 1.56, "emission_width_at_300_K_eV": 0.77}}, "structure": {"cell": {"a": 4.943, "c": 13.749}, "sites": [["Mg", "6c", 0, 0, 0.1415], ["Ge", "6c", 0, 0, 0.3463], ["O", "18f", 0.0175, 0.3759, 0.9227]], "relaxed_in": "r²SCAN", "starting_structure": "a measured one from the Crystallography Open Database"}, "ground_state": {"method": "r²SCAN", "program": "our DFT code", "energy_above_hull_meV_per_atom": 9, "magnetic_order": "none"}, "notes_on_the_results": {"notes": ["Aligned by the mean electrostatic potential, HSE06's valence-band top lies 0.83 eV below r²SCAN's, and its conduction-band bottom 0.27 eV above r²SCAN's, whose gap is 4.84 eV with the supercell's settings. Unless it is said below, a deep level stays put while those edges move, so its depth changes by that edge's shift.", "At a charge of +2, its 2 nearest Ge (at first 1.86 to 1.95 Å away) move about 0.25 Å outwards, and its 2 nearest Mg (at first 2.02 to 2.18 Å away) move about 0.2 Å outwards. At a charge of +1, with one unpaired electron and 48% of the atoms' spin on one Ge and one O, its 2 nearest Ge (at first 1.86 to 1.95 Å away) move about 0.1 Å outwards, and its 2 nearest Mg (at first 2.02 to 2.18 Å away) move about 0.15 Å outwards. At a charge of 0, its 2 nearest Ge (at first 1.86 to 1.95 Å away) move by up to 0.3 Å inwards, and its 2 nearest Mg (at first 2.02 to 2.18 Å away) move about 0.1 Å outwards. At a charge of −1, with one unpaired electron and 48% of the atoms' spin on two Ge, its 2 nearest Ge (at first 1.86 to 1.95 Å away) move by up to 0.2 Å inwards, and its 2 nearest Mg (at first 2.02 to 2.18 Å away) move about 0.05 Å outwards.", "At a charge of +1 the defect can capture a hole from the valence-band top, which frees 3.14 eV. The atoms then move, by 3.0 amu^½ Å in mass-weighted distance, and give 1.57 eV to phonons, so the emission peaks at 1.56 eV. Of that relaxation, 0.37 eV is the correction for the cell's size, mostly for the ions' polarisation beyond it. The motion and its forces are only those within the cell. By the forces that set off that motion, the phonons' mean energy is 52 meV, and so the Huang–Rhys factor is 30. That makes the band 0.67 eV wide at half its height in the cold, and 0.77 eV at 300 K. The two states' parabolas cross 0.39 eV up, which is the classical barrier to capture without light. Any error in HSE06's gap passes into these energies. Stiff modes rule the phonons' mean energy, so the Huang–Rhys factor is a lower bound. The hole is taken from its band's edge, though by this method it first traps itself in this crystal, by 0.81 eV, which would lower the zero-phonon line by as much. In our tests in GaN, this method's emission peaks were 0.15 to 0.9 eV too low.", "O₂ is taken as no richer than at 1000 K and 1 bar, and all else is at 0 K. With the Fermi level less than 1.89 eV above the valence-band top its energy is below zero, so it would form until it had pushed the Fermi level back.", "At a charge of −2, where it isn't stable, the last carriers may be the band's own, which only so small a cell holds near the defect. The level (0/−1) lies inside r²SCAN's own conduction band, and would leave the gap if it moved with that edge to HSE06's. The charge +1 is stable by only 0.08 eV, which is within this method's error, so it may not be stable at all. HSE06 often makes so wide a gap too narrow, by a few tenths of an eV or, in the widest, by over 2 eV, so levels may lie further from one edge or both than is given, and one just inside the true gap may be missed. The edges' error also passes into the formation energies of charged states, and of those with a shallow or localised carrier.", "The remaining notes are on the crystal's structure and ground state.", "The crystal lies 9 meV per atom above another structure of this formula, a measured one (COD 9000963) in space group C2/c."]}, "run_times": {"this_property": ["Our DFT code, r²SCAN single point (10 atoms, 100 k-points): 6 s on 4 vCPUs (AMD EPYC).", "Our DFT code, HSE06 single point with band energies (10 atoms, 4×4×4 k-mesh, bands at 2 k-points): 13 s on 16 vCPUs (AMD EPYC).", "Our DFT code, r²SCAN single point with band energies (10 atoms, 6×6×6 k-mesh, bands at 4 k-points): 7 s on 4 vCPUs (AMD EPYC).", "Our DFT code, r²SCAN DFPT Γ-point phonons, permittivity and Born charges with their ground state (10 atoms, 100 k-points, further k-points of its own for the field's response): 8 s on 16 vCPUs (AMD EPYC).", "pydefect, finite-size charge corrections, 15 runs: 2 to 3 s each on 4 vCPUs (Intel Xeon), summing to 34 s.", "Its runs, timed or not, include those on the perfect crystal, and any on an element, but not those behind its hull of competing phases."]}}